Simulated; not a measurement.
{"formula": "Na2Cu2SnS4", "space_group": "C2/m", "property": "orbital make-up of the electronic states", "method": {"name": "r²SCAN, with Löwdin's projections of the states", "program": "our DFT code", "known_error": "In our tests on 61 crystals, our DFT code and VASP agreed within 0.05 eV on a centre and 1 point on a share nine times in ten, but another choice of orbitals often changes a share by 10 to 60% of itself, and typically moves a centre by 0.1 eV, or by 0.3 for an early metal's d and 0.7 for a metal's p."}, "notes": ["Our DFT code projects the states on free atoms' orbitals, made orthogonal by Löwdin's method, and our own script averages over energy, so counts and shares are approximate.", "A shell's centre is the mean energy of the middle 80% of its filled states, over all its element's atoms, and its marks are the means around their 10% and 90% points. Its count includes its share of the bonds, so a formally empty shell has one too.", "Energies are from the Fermi level, and states are counted down to −12 eV, or −17 for Sn 5s, Sn 5p and S 3p. A shell may have gaps between its marks, so its centre is a mean and needn't be a level. Weight in a distant band can pull a mark far out, and the centre too.", "Densities of states are of both spins, and are converged to about 5%, except beside narrow peaks and in dips. Those at the Fermi level are averaged over about 0.1 eV, so beside a steep edge they take in its tail.", "The rest of the states lies in shells that aren't named, such as most elements' outer s, or in no orbital, as between the atoms. Most metals' empty p shells aren't projected on, so their neighbours' counts and shares take in part of that weight.", "These states are calculated without spin–orbit coupling, which would split Sn 5p.", "The remaining notes are on the crystal's structure and ground state.", "r²SCAN puts Cu's and Ag's filled d levels too high, so such a compound's gap is typically 0.6 to 1.1 eV too narrow, and can close."], "structure": {"cell": {"a": 14.236, "b": 3.776, "c": 7.231, "beta": 116.93}, "sites": [["Na", "4i", 0.143, 0, 0.548], ["Cu", "4i", 0.3105, 0, 0.0296], ["Sn", "2a", 0, 0, 0], ["S", "4i", 0.2033, 0, 0.1915], ["S", "4i", 0.4893, 0, 0.2432]], "relaxed_in": "r²SCAN", "starting_structure": "a calculated one from the Alexandria database"}, "values": {"filled_shells": {"Cu 3d": {"electrons_per_atom": 9.7, "centre_eV": -2.27, "lower_mark_eV": -4.1, "upper_mark_eV": -1.0}, "Sn 5s": {"electrons_per_atom": 1.3, "centre_eV": -8.43, "lower_mark_eV": -14.5, "upper_mark_eV": -3.2}, "Sn 5p": {"electrons_per_atom": 1.9, "centre_eV": null, "lower_mark_eV": null, "upper_mark_eV": -3.1}, "S 3p": {"electrons_per_atom": 4.9, "centre_eV": -3.64, "lower_mark_eV": -6.0, "upper_mark_eV": -1.1}}, "states_at_the_fermi_level_per_eV_per_atom": 0.031, "mean_states_per_eV_per_atom_in_ranges_from_the_fermi_level": {"−1.5 to 0 eV": 0.68, "−0.3 to 0 eV": 0.15, "0 to 0.3 eV": 0.025, "0 to 1.5 eV": 0.15}, "shares_at_the_fermi_level_percent": {"S 3p": 56, "Cu 3d": 38, "Sn 5s": 2, "the rest": 4}, "states_at_the_fermi_level_per_eV_per_atom_of_its_element": {"Cu 3d": 0.052, "Sn 5s": 0.007, "Sn 5p": 0.001, "S 3p": 0.039}}, "ground_state": {"method": "r²SCAN", "program": "our DFT code", "energy_above_hull_meV_per_atom": 40, "magnetic_order": "none"}, "notes_on_the_results": {"notes": ["Part of Sn 5p lies far down, among the s bands, which pull its lower mark down to −13.8 eV, and can pull its centre too, which comes out at −7.13 eV, so neither is given as a value.", "Within 1.5 eV of the Fermi level the density of states, per eV and atom and averaged over about 0.1 eV, is highest (1.17) at −1.20 eV. It stays above half of that from −1.78 to −0.68 eV, which reaches beyond those 1.5 eV. Within 1.5 eV of the Fermi level it is lowest (0.000) at the upper end of that range."]}, "run_times": {"this_property": ["Our DFT code, r²SCAN single point with density of states (9 atoms, 600 k-points, 3,240-point k-mesh for the density of states): 84 s on 16 vCPUs (Intel Xeon)."]}}